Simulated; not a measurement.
{"formula": "FeAgSn4", "space_group": "I4/mcm", "property": "Bader charges", "method": {"name": "r²SCAN, with Bader's analysis of the density", "program": "our DFT code", "known_error": "In our tests on over 100 crystals, our DFT code's and VASP's mean charges of an element differed by 0.01 e in the median, and by about 0.3 e at most, in perchlorates, where our DFT code's match a calculation with all the electrons."}, "notes": ["A Bader charge is not an oxidation state: in a salt it's usually smaller, and in an alloy it also counts how the atoms share the space.", "Our own script averages the atoms' charges, and gives any maximum of the density on a bond between two like atoms of a non-metal or metalloid to those atoms.", "Electrons between the atoms, as in an electride, count as an atom's unless the density has a maximum there.", "The values leave out spin–orbit coupling.", "The remaining notes are on the crystal's structure and ground state.", "r²SCAN puts the magnetic metals Cr, Fe and Co too low in energy beside many of their compounds, so one that has been made can seem unstable, most of all where that element is among its competing phases. r²SCAN puts grey tin, the reference for Sn, about 0.1 eV per atom too far below white tin, the metal (against the real difference in Mehl et al., arXiv:2010.07168). So a metal's formation energy can be about 0.1 eV too high for each Sn atom, as our fit to measured intermetallics also finds, with a wide scatter. That changes its energy above the hull only where elemental Sn is a competing phase.", "r²SCAN can give a metal moments that are too large, or that the real one lacks, and can choose the wrong order."], "values": {"mean_charges_e": {"Fe": 0.0, "Ag": -0.23, "Sn": 0.06}, "mean_basin_volumes_Å3": {"Fe": 14.3, "Ag": 20.0, "Sn": 24.0}}, "structure": {"cell": {"a": 6.677, "c": 11.676}, "sites": [["Fe", "4a", 0, 0, 0.25], ["Ag", "4c", 0, 0, 0], ["Sn", "16l", 0.1587, 0.6587, 0.1398]], "relaxed_in": "r²SCAN", "starting_structure": "a calculated one from the Alexandria database"}, "ground_state": {"method": "r²SCAN", "program": "our DFT code", "energy_above_hull_meV_per_atom": 176, "magnetic_order": "antiferromagnetic"}, "run_times": {"this_property": ["Our DFT code, r²SCAN single point with Bader charges (24 atoms, 192 k-points, spin-polarised): 77 s on 16 vCPUs (Intel Xeon)."]}}